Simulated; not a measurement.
{"formula": "Ag3HfF7", "space_group": "Cm", "property": "point defect", "of": {"defect": "Al on Hf's site"}, "method": {"name": "r²SCAN supercell at one k-point, searched from several starting structures in PBEsol, corrected for its size, and set against HSE06's band edges", "program": "VASP 6.6.1, with our DFT code for the band edges and the permittivity, and pydefect 0.10.1 for the correction", "known_error": "Twenty-four acceptors' levels were 0.26 eV from measured ones on average, and mostly too deep; formation energies were 0.5 eV off for Schottky and Frenkel pairs, nearly all in halides, and a like calculation of neutral oxygen vacancies was 0.8 eV off."}, "notes": ["Charges from +1 to −1 were calculated, in a supercell of 55 atoms whose images lie 9.6 Å apart. There, at one mean-value k-point, away from Γ, VASP relaxed nine defect structures with PBEsol, and then, with r²SCAN, the best at each charge that the defect held. A relaxation stops, often at its first step in the second functional, once it is predicted to gain under 4 meV more in the first or 8 meV in the second, and that gain is counted. One that runs out of steps may have up to 50 meV left. The size correction (after Kumagai and Oba) uses a static permittivity of 7 to 35 by axis.", "The band edges are HSE06's, by our DFT code, 3.5 eV apart. Aligned by the mean electrostatic potential, HSE06's valence-band top lies 1.05 eV below r²SCAN's, and its conduction-band bottom 0.47 eV above r²SCAN's, whose gap is 1.97 eV with the supercell's settings. These values leave out spin–orbit coupling, which narrows the ground state's gap by 0.09 eV. Unless it is said below, a deep level stays put while those edges move, so its depth changes by that edge's shift.", "Only the nearest neighbours are listed, so longer bonds may be left out.", "The remaining notes are on the crystal's structure and ground state.", "r²SCAN puts Cu's and Ag's filled d levels too high, so such a compound's gap is typically 1 to 2 eV too narrow, and can close."], "caution": "Some of these results are doubtful; see the notes after them.", "values": {"stable_charges": null, "transition_levels": null}, "structure": {"cell": {"a": 7.723, "b": 7.587, "c": 6.26, "beta": 119.99}, "sites": [["Ag", "2a", 0, 0, 0], ["Ag", "4b", 0.0086, 0.2142, 0.6043], ["Hf", "2a", 0.5547, 0, 0.1056], ["F", "2a", 0.3402, 0, 0.2049], ["F", "2a", 0.6288, 0, 0.8291], ["F", "2a", 0.8664, 0, 0.2779], ["F", "4b", 0.1432, 0.2883, 0.3343], ["F", "4b", 0.364, 0.1878, 0.8619]], "relaxed_in": "r²SCAN", "starting_structure": "a calculated one from the Alexandria database"}, "ground_state": {"method": "r²SCAN", "program": "our DFT code", "energy_above_hull_meV_per_atom": 14, "magnetic_order": "none"}, "notes_on_the_results": {"notes": ["The defect's levels aren't settled, since at a charge of −1 the whole cell rearranged. Started from the same rearrangement, the perfect supercell gains nothing that matters in PBEsol, so the rearrangement is the defect's own, and reaches too far for this cell.", "The study goes on without counting those runs of the defect, so none of the numbers below is settled. That leaves no calculated state at a charge of −1, though one there may be stable. It may lie far lower, so any formation energy below may be far too high, and any charge beyond those that were calculated is a guess. The states that are counted give no level in the gap. At a charge of 0 the hole has a wide orbital made of the band's own states, so that hole's energy is counted from the valence-band top, and moves with it from r²SCAN to HSE06. But one of the defect's orbitals is on the border between those that move with their band edge and those that don't, which leaves its formation energy unsettled.", "At a charge of 0, with one unpaired electron and 77% of the atoms' spin on two Ag and one F, it has 6 F at 1.80 to 1.85 Å, where Hf had 7 F at 2.03 to 2.09 Å (of which 1 F is now 3.36 Å away), and lies 0.3 Å off the site, and one F atom has moved 1.1 Å away from the defect's site.", "Formation energy, not settled: 1.93 eV with the Fermi level in mid-gap (1.93 eV at the valence-band top and 1.93 eV at the conduction-band bottom), under the conditions of growth that favour the defect most, with chemical potentials, counted from the elements at 0 K, of −10.53 eV for Al and −13.76 eV for Hf, in equilibrium with solid AgF from our own calculations, solid Ag₂HfF₆ (structure by analogy), solid Ag₃F₄ (structure by analogy) and solid Ag₂AlF₅ from Alexandria. These energies put the crystal 14 meV per atom above its competing phases of other formulas, which is within the functional's error, so it is taken as level with them, which narrows the chemical potentials' range or fixes them.", "At a charge of +1 and −1 at least one starting structure didn't settle, or rearranged the whole cell, and is left out.", "These further numbers aren't settled. A state at a charge of −1 isn't counted, since the whole cell rearranged. If it is counted, then by r²SCAN's own states, at +1, 0 and −1, the charge is −1 throughout the gap. The formation energy in mid-gap is then 0.04 eV, under the conditions of growth that favour the defect most."]}, "run_times": {"this_property": ["Our DFT code, r²SCAN single point (11 atoms, 60 k-points): 12 s on 4 vCPUs (AMD EPYC).", "Our DFT code, HSE06 single point with band energies (11 atoms, 60 k-points, bands at 3 k-points): 76 s on 16 vCPUs (AMD EPYC).", "Our DFT code, r²SCAN single point with band energies (11 atoms, 128 k-points, bands at 4 k-points): 19 s on 4 vCPUs (AMD EPYC).", "Our DFT code, r²SCAN DFPT Γ-point phonons, permittivity and Born charges with their ground state (11 atoms, 100 k-points, further k-points of its own for the field's response): 63 s on 16 vCPUs (AMD EPYC).", "pydefect, finite-size charge corrections, 10 runs: 2 to 3 s each on 4 vCPUs, summing to 22 s.", "Its runs, timed or not, include those on the perfect crystal, and any on an element, but not those behind its hull of competing phases."]}}